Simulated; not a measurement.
{"formula": "Mo4O11", "space_group": "P1", "property": "refractive index and optical absorption", "method": {"name": "r²SCAN+U by independent particles, moved to HSE06's gap, without excitons, local fields, phonons or spin–orbit coupling", "program": "dft", "known_error": "We have no test on magnets, and in our tests on 54 other crystals with direct gaps over 1.2 eV, it missed the refractive index measured below the gap by 3% on average."}, "notes": ["In a magnet one shift for all transitions is crude, and those within an ion's own shell, which colour many such crystals, are missing.", "The onsets share the error of HSE06's gap. In our one test on a magnet of a 4d or 5d metal HSE06's gap was about 2 eV wider than the measured one, and in 44 magnetic insulators of 3d metals it missed by 0.7 eV on average.", "The remaining notes are on the crystal's structure and ground state.", "The gap in r²SCAN+U may be too narrow, but a U on Mo or W can also open a gap in a crystal that is really a metal.", "r²SCAN+U can choose the wrong magnetic order, or give one to a crystal that really has none.", "With a U, an order of the d orbitals can distort a crystal far more than it really does."], "caution": "Some of these results are doubtful; see the notes after them.", "values": {"refractive_index_at_long_wavelengths": 2.94, "electronic_permittivity": 8.66, "refractive_index_at_589_nm": 1.74, "refractive_index_at_589_nm_by_polarisation": {"at 13° from c": 1.68, "at 19° from b": 1.6, "at 11° from a": 2.02}, "birefringence_at_long_wavelengths": 0.488, "birefringence_at_589_nm": 0.415, "abbe_number": null, "onset_of_direct_absorption_at_1_per_μm_eV": 0.78, "onset_above_band_gap_eV": 0.17, "onset_of_direct_absorption_at_10_per_μm_eV": 1.11, "direct_absorption_at_589_nm_per_μm": 20, "efficiency_of_an_ideal_solar_cell_0.5_μm_thick_by_direct_absorption_percent": 17.3}, "structure": {"cell": {"a": 5.533, "b": 6.814, "c": 12.38, "alpha": 86.45, "beta": 89.72, "gamma": 89.97}, "sites": [["Mo", "1a", 0, 0, 0], ["Mo", "1a", 0.0015, 0.314, 0.239], ["Mo", "1a", 0.0042, 0.6648, 0.7669], ["Mo", "1a", 0.0079, 0.3344, 0.5328], ["Mo", "1a", 0.5015, 0.3453, 0.8849], ["Mo", "1a", 0.5056, 0.6614, 0.1246], ["Mo", "1a", 0.5082, 0.0005, 0.657], ["Mo", "1a", 0.5137, 0.6814, 0.4186], ["O", "1a", 0.0014, 0.8345, 0.8954], ["O", "1a", 0.0065, 0.1137, 0.1556], ["O", "1a", 0.0081, 0.2265, 0.3775], ["O", "1a", 0.009, 0.4999, 0.6365], ["O", "1a", 0.245, 0.1522, 0.9591], ["O", "1a", 0.249, 0.1804, 0.5743], ["O", "1a", 0.2538, 0.4628, 0.2081], ["O", "1a", 0.2574, 0.4891, 0.8332], ["O", "1a", 0.2631, 0.8107, 0.0831], ["O", "1a", 0.2643, 0.5296, 0.4487], ["O", "1a", 0.269, 0.8431, 0.7014], ["O", "1a", 0.5054, 0.769, 0.2799], ["O", "1a", 0.5059, 0.8801, 0.5032], ["O", "1a", 0.5086, 0.1673, 0.7634], ["O", "1a", 0.5118, 0.496, 0.0195], ["O", "1a", 0.7386, 0.4525, 0.2123], ["O", "1a", 0.7522, 0.152, 0.9613], ["O", "1a", 0.7528, 0.4917, 0.8297], ["O", "1a", 0.753, 0.8469, 0.6974], ["O", "1a", 0.7544, 0.1906, 0.5715], ["O", "1a", 0.7588, 0.8066, 0.0875], ["O", "1a", 0.7783, 0.5447, 0.4451]], "relaxed_in": "r²SCAN+U (U = 2.7 eV on Mo)", "starting_structure": "a calculated one from the Open Quantum Materials Database"}, "ground_state": {"method": "r²SCAN+U", "program": "dft", "energy_above_hull_meV_per_atom": 4, "magnetic_order": "antiferromagnetic"}, "notes_on_the_results": {"notes": ["Every transition is moved down by 0.20 eV, which makes the least direct gap 0.63 eV, as in HSE06. The band gap in HSE06 is 0.60 eV, and without phonons nothing is absorbed between the two.", "The transition across r²SCAN+U's least direct gap is weak: its Kane energy 2|p|²/m is 0.02 eV, as a mean over polarisations. The first transition at that point whose mean Kane energy is 1 eV or more lies 0.53 eV higher.", "Some polarisation reaches 1 per μm at 0.74 eV, and at 1.02 eV all of them do, a spread of 0.28 eV. The first polarisation lies at 28° from a and the last at 25° from c, 87° apart.", "Up to 8 eV, the mean ε₂, smoothed by 0.1 eV, has peaks of 8.3 at 1.3 eV and 9.0 at 4.6 eV.", "Light of 589 nm lies above the direct gap, so the index there is the real part of a complex one, which we haven't tested and which can change fast with the wavelength. The mean index doesn't rise from 656 nm to 486, where it is 2.00 and 1.84, so it has no Abbe number.", "Sunlight (AM1.5G) offers 62.1 mA/cm² above the band gap of 0.60 eV, of which a film 500 nm thick on a mirror, with no reflection at its front, absorbs 56.7. With only the radiative loss of a perfect absorber with that gap, a film's efficiency would be 17.3%.", "Where absorption is strong near so narrow a direct gap, a small error in that gap changes the index greatly, even at long wavelengths. So the index, the permittivity and any birefringence may be far off.", "HSE06 can hold up moments and open a false gap in a compound of a 4d or 5d metal that is really a metal, as many ruthenates and molybdates are.", "The remaining notes are on the crystal's structure and ground state.", "The crystal's relaxation began in space group P2_1 with 30 atoms in the primitive cell, and didn't keep that symmetry."]}, "run_times": {"this_property": ["HSE06 single point with band energies, 2 runs (60 atoms, 8 k-points, bands at 3 k-points, spin-polarised): 3.4 to 4.1 min each on 32 vCPUs (Intel Xeon).", "PBEsol+U single point, 2 runs (60 atoms, 4 k-points, spin-polarised): 14 to 28 s each on 16 vCPUs (Intel Xeon).", "PBEsol+U search for the lowest filling of the orbitals (60 atoms, 4 k-points, spin-polarised, light settings): 4.4 min on 16 vCPUs (Intel Xeon).", "r²SCAN+U single point with independent-particle optics (60 atoms, 60 k-points, 516 bands, k·p interpolation between the k-points, spin-polarised): 17 min on 16 vCPUs (Intel Xeon).", "r²SCAN+U single point with independent-particle optics (60 atoms, 60 k-points, 1 k-point for the optics, 158 empty bands, spin-polarised): 31 min on 16 vCPUs (Intel Xeon).", "Together these used 18 vCPU-hours."]}}